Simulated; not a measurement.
{"formula": "MgFeGaO4", "space_group": "Imma", "property": "magnetic ground state among collinear orders", "method": {"name": "r²SCAN+U (U = 2.5 eV on Fe)", "program": "dft", "known_error": "On oxides and halides with a U in our tests, it told rightly whether a magnet has a net moment or is an antiferromagnet in 158 of 184, missed measured ordered moments by 0.3 μB on average, and gave an order to 10 of 11 that really have none. Its competing phases and elements may have used one too. Put on one zero, their energies agreed within 0.13 meV per atom in nine of ten, but about one magnetic run in fifty ended in another state."}, "notes": ["The moments are spins alone, and a site's is that within a sphere whose radius is about 0.4 of its atom's shortest bond.", "A label such as O1 counts that element's sites, in the structure's order.", "In our tests on oxides, the gap in r²SCAN with a U missed measured ones by 0.5 eV on average, and was about as often too wide as too narrow."], "caution": "Some of these results are doubtful; see the notes after them.", "values": {"magnetic_order": "antiferromagnetic", "kind_of_order_is_decided_in_this_method": true, "net_moment_μB_per_formula_unit": 0.0, "site_moments_μB": {"Fe": [4.03, -4.03], "O1": [0.19, -0.19], "O2": [0.09, -0.09]}, "list_of_orders": [{"order": "the ground state's order (spins opposed in none of the Fe–Fe pairs at 2.97 Å, all at 5.15 Å, none at 5.93 Å and 4/5 at 5.95 Å)", "energy_meV_per_magnetic_atom": -9.8}, {"order": "spins opposed in none of the Fe–Fe pairs at 2.97 Å, half at 5.15 Å, all at 5.93 Å and 2/5 at 5.95 Å", "energy_meV_per_magnetic_atom": -6.6}, {"order": "spins opposed in half of the Fe–Fe pairs at 2.97 Å, half at 5.15 Å, all at 5.93 Å and 3/5 at 5.95 Å", "energy_meV_per_magnetic_atom": -5.3}, {"order": "spins opposed in half of the Fe–Fe pairs at 2.97 Å, half at 5.15 Å, none at 5.93 Å and 3/5 at 5.95 Å", "energy_meV_per_magnetic_atom": -4.1}, {"order": "spins opposed in all of the Fe–Fe pairs at 2.97 Å, none at 5.15 Å, none at 5.93 Å and 4/5 at 5.95 Å", "energy_meV_per_magnetic_atom": -0.6}, {"order": "parallel spins", "energy_meV_per_magnetic_atom": 0}]}, "structure": {"cell": {"a": 5.948, "b": 5.929, "c": 8.426}, "sites": [["Mg", "4e", 0, 0.25, 0.6259], ["Fe", "4c", 0.25, 0.25, 0.25], ["Ga", "4a", 0, 0, 0], ["O", "8h", 0, 0.0182, 0.2367], ["O", "8i", 0.226, 0.25, 0.0084]], "relaxed_in": "r²SCAN+U (U = 2.5 eV on Fe)", "starting_structure": "a calculated one, made by putting other elements into a structure from the Materials Project or the Crystallography Open Database and relaxing it with the learned potential PET-OMat"}, "ground_state": {"method": "r²SCAN+U", "program": "dft", "energy_above_hull_meV_per_atom": 38}, "notes_on_the_results": {"notes": ["By their coarse meshes of k-points, the list's energies can be several meV off.", "Spins are parallel out to 2.97 Å, and opposed in all of the Fe–Fe pairs at 5.15 Å and in none at 5.93 Å. The spins form alternating (001) layers, 4.2 Å apart.", "This is the lowest state found from ten collinear starts. The list's distances and energies, per Fe, are from rougher runs with fewer k-points, on the structure relaxed from parallel spins. With the full k-points, and relaxed only where that promised a gain, this state lies 9.8 meV per Fe below parallel spins. Relaxing this order promised next to no gain, so its structure is the one to which the parallel start relaxed. The list leaves out further states, from +3.3 up."]}}